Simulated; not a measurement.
{"formula": "Ag3Sn", "space_group": "Imm2", "property": "orbital make-up of the electronic states", "method": {"name": "r²SCAN, with Löwdin's projections of the states", "program": "our DFT code", "known_error": "In our tests on 61 crystals, our DFT code and VASP agreed within 0.05 eV on a centre and 1 point on a share nine times in ten, but another choice of orbitals often changes a share by 10 to 60% of itself, and typically moves a centre by 0.1 eV, or by 0.3 for an early metal's d and 0.7 for a metal's p."}, "notes": ["Our DFT code projects the states on free atoms' orbitals, made orthogonal by Löwdin's method, and our own script averages over energy, so counts and shares are approximate.", "A shell's centre is the mean energy of the middle 80% of its filled states, over all its element's atoms, and its marks are the means around their 10% and 90% points. Its count includes its share of the bonds, so a formally empty shell has one too.", "Energies are from the Fermi level, and states are counted down to −12 eV, or −17 for Sn 5s and Sn 5p. A shell may have gaps between its marks, so its centre is a mean and needn't be a level. Weight in a distant band can pull a mark far out, and the centre too.", "Densities of states are of both spins, and are converged to about 5%, except beside narrow peaks and in dips. Those at the Fermi level are averaged over about 0.1 eV, so beside a steep edge they take in its tail.", "These states are calculated without spin–orbit coupling, which would split Sn 5p.", "The remaining notes are on the crystal's structure and ground state.", "r²SCAN puts grey tin, the reference for Sn, about 0.1 eV per atom too far below white tin, the metal (against the real difference in Mehl et al., arXiv:2010.07168). So a metal's formation energy can be about 0.1 eV too high for each Sn atom, as our fit to measured intermetallics also finds, with a wide scatter. That changes its energy above the hull only where elemental Sn is a competing phase."], "caution": "Some of these results are doubtful; see the notes after them.", "values": {"filled_shells": {"Ag 4d": {"electrons_per_atom": 9.8, "centre_eV": -5.05, "lower_mark_eV": -6.2, "upper_mark_eV": -3.9}, "Sn 5s": {"electrons_per_atom": 1.6, "centre_eV": -7.48, "lower_mark_eV": -10.0, "upper_mark_eV": -1.7}, "Sn 5p": {"electrons_per_atom": 3.1, "centre_eV": -3.61, "lower_mark_eV": -7.0, "upper_mark_eV": -0.7}}, "states_at_the_fermi_level_per_eV_per_atom": 0.27, "mean_states_per_eV_per_atom_in_ranges_from_the_fermi_level": {"−1.5 to 0 eV": 0.29, "−0.3 to 0 eV": 0.3, "0 to 0.3 eV": 0.27, "0 to 1.5 eV": 0.28}, "shares_at_the_fermi_level_percent": {"Sn 5p": 36, "Ag 4d": 12, "Sn 5s": 10, "the rest": 42}, "states_at_the_fermi_level_per_eV_per_atom_of_its_element": {"Ag 4d": 0.042, "Sn 5s": 0.12, "Sn 5p": 0.4}}, "structure": {"cell": {"a": 3.149, "b": 9.442, "c": 5.113}, "sites": [["Ag", "2a", 0, 0, 0], ["Ag", "4d", 0, 0.2545, 0.3347], ["Sn", "2b", 0, 0.5, 0.9918]], "relaxed_in": "r²SCAN", "starting_structure": "a calculated one from the Alexandria database"}, "ground_state": {"method": "r²SCAN", "program": "our DFT code", "energy_above_hull_meV_per_atom": 61, "magnetic_order": "none"}, "notes_on_the_results": {"notes": ["Within 1.5 eV of the Fermi level the density of states, per eV and atom and averaged over about 0.1 eV, is highest (0.34) at +1.20 eV. Within 1.5 eV of the Fermi level it is lowest (0.24) at +0.75 eV.", "The rest of the states lies in shells that aren't named, such as most elements' outer s, or in no orbital, as between the atoms. At the Fermi level it is so large that the named shells are a poor description. Most metals' empty p shells aren't projected on, so their neighbours' counts and shares take in part of that weight.", "The remaining notes are on the crystal's structure and ground state.", "Another structure of this formula, one built by analogy in space group Cmcm, lies 43 meV per atom below the crystal.", "Another structure of this formula, a measured one (COD 9011118) in space group Pmmn, lies 41 meV per atom below the crystal."]}, "run_times": {"this_property": ["Our DFT code, r²SCAN single point with density of states (4 atoms, 12×12×12 k-mesh, 22×22×22 k-mesh for the density of states): 30 s on 16 vCPUs (AMD EPYC)."]}}